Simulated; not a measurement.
{"formula": "NaAg2Np3S8", "space_group": "R3m", "property": "relaxed structure and formation energy", "method": {"name": "r²SCAN+rVV10", "program": "dft", "known_error": "On compounds of Pa to Cm in our tests, with or without rVV10, it missed over 50 measured formation enthalpies by 0.07 to 0.08 eV per atom and 147 volumes by 2.2% on average."}, "notes": ["A learned potential took the relaxation's first steps, and DFT finished it. No distortion of lower symmetry was looked for, except any that an order of spins or orbitals brings, so the crystal may be unstable against one.", "The values with spin–orbit coupling rest on a further run, with no atom moved and the spins started along c. All the others leave it out. With Pa to Cm we haven't tested the coupling's effect on the formation energy against measurement, and it can differ much between functionals and between programs.", "The hull is built from a list of measured and predicted phases of these elements, in the same method. Most of those were relaxed by a learned potential and then loosely by DFT, which in a few left the potential's cell as it was.", "In our tests the cohesive energies of 22 transition metals missed by 0.4 eV per atom on average, and a compound carries its elements' errors in proportion.", "In our tests the cohesive energies of Th to Cm missed by up to 1 eV per atom.", "The states at the Fermi level are averaged over about 0.1 eV.", "A label such as Ag1 counts that element's sites, in the structure's order.", "The formation energy is relative to bcc Na, fcc Ag, α-Np and orthorhombic S₈.", "Our list of phases has no other structure of this formula, so none was compared.", "A partly filled 5f shell has several states in r²SCAN, and a calculation can end in one that is up to 0.1 eV per atom above the lowest, with another gap and another ranking of the magnetic orders.", "The moments on neptunium are the spins alone, without the orbital moment, which opposes the spin and is usually as large or larger. The real moments on neptunium, and their order, may be quite different, or they may vanish.", "Neptunium has no stable isotope, so this crystal is radioactive.", "r²SCAN+rVV10 can give a metal moments that are too large, or that the real one lacks, and can choose the wrong order."], "caution": "Some of these results are doubtful; see the notes after them.", "structure": {"cell": {"a": 8.17, "c": 17.919}, "sites": [["Na", "3a", 0, 0, 0], ["Ag", "3a", 0, 0, 0.2173], ["Ag", "3a", 0, 0, 0.5986], ["Np", "9b", 0.1673, 0.8327, 0.4373], ["S", "3a", 0, 0, 0.3601], ["S", "3a", 0, 0, 0.8481], ["S", "9b", 0.1492, 0.8508, 0.6899], ["S", "9b", 0.174, 0.826, 0.1805]], "relaxed_in": "r²SCAN+rVV10", "before_relaxation": {"source": "a calculated one from the Alexandria database", "space_group": "R3m", "cell": {"a": 8.14, "c": 18.372}, "sites": [["Na", "3a", 0, 0, 0], ["Ag", "3a", 0, 0, 0.2254], ["Ag", "3a", 0, 0, 0.5913], ["Np", "9b", 0.1675, 0.8325, 0.4395], ["S", "3a", 0, 0, 0.3651], ["S", "3a", 0, 0, 0.8474], ["S", "9b", 0.1467, 0.8533, 0.6961], ["S", "9b", 0.1724, 0.8276, 0.1779]]}}, "values": {"formation_energy_eV_per_atom": -1.297, "energy_above_hull_meV_per_atom": 92, "cohesive_energy_eV_per_atom": 4.64, "band_gap_eV": 0.0, "states_at_fermi_level_per_eV_per_atom": 0.21, "unenhanced_sommerfeld_coefficient_mJ_per_K2_per_mol_of_atoms": 0.49, "density_g_per_cm3": 5.8, "volume_Å3_per_atom": 24.66, "magnetic_order": "antiferromagnetic", "kind_of_order_is_decided_in_this_method": false, "net_moment_μB_per_formula_unit": 0.0, "formation_energy_with_spin_orbit_eV_per_atom": -1.291, "band_gap_with_spin_orbit_eV": 0.0, "states_at_fermi_level_with_spin_orbit_per_eV_per_atom": 0.22, "dimensions_of_bonding": 3, "is_polar": true, "nearest_neighbours_Å": {"Ag–S": 2.55, "Na–S": 2.64, "Np–S": 2.67}, "neighbours": {"Na": "4 S (3 at 2.64 and 1 at 2.72 Å) [NaS₄, with angles of 99 and 118°]", "Ag1": "4 S (3 at 2.55 and 1 at 2.56 Å) [AgS₄ tetrahedron, angles 105 to 114°]", "Ag2": "6 S (3 at 2.67 and 3 at 2.72 Å) [AgS₆ octahedron]", "Np": "6 S at 2.67 to 2.74 Å [NpS₆ octahedron, angles 82 to 98°]", "S1": "1 Ag at 2.56 Å and 3 Np at 2.74 Å", "S2": "1 Na at 2.72 Å and 3 Np at 2.73 Å", "S3": "1 Na at 2.64 Å, 2 Np at 2.67 Å and 1 Ag at 2.67 Å", "S4": "2 Ag at 2.55 and 2.72 Å and 2 Np at 2.69 Å"}, "shortest_distances_of_other_pairs_Å": {"Ag–Np": 3.74, "Na–Ag": 3.89}, "lowest_mixture_of_other_formulas": [{"formula": "Np2S5", "space_group": "Pbcn", "share_of_atoms": 0.4, "formation_energy_eV_per_atom": -1.608, "structure_is_from": "the Materials Project"}, {"formula": "Ag2S", "space_group": "P2_1/c", "share_of_atoms": 0.214, "formation_energy_eV_per_atom": -0.107, "structure_is_from": "the Materials Project"}, {"formula": "Na2NpS3", "space_group": "C2/m", "share_of_atoms": 0.214, "formation_energy_eV_per_atom": -1.717, "structure_is_by_analogy": true}, {"formula": "Np3S5", "space_group": "Pnma", "share_of_atoms": 0.171, "formation_energy_eV_per_atom": -2.07, "structure_is_from": "the Materials Project"}], "energy_above_that_mixture_meV_per_atom": 92}, "notes_on_the_results": {"notes": ["Through its 4 S, Na shares corners with 3 Ag and 9 Np. Through its 4 S, Ag1 shares corners with 3 Ag (Ag–S–Ag 131°) and 9 Np. Through its 6 S, Ag2 shares edges with 6 Np, and corners with 3 Na and 3 Ag (Ag–S–Ag 131°). Through its 6 S, Np shares edges with 2 Ag and 4 Np, and corners with 3 Na and 3 Ag.", "The magnetic order is undecided, since the lowest states are too close to rank with confidence.", "In its magnetic order, a distortion strains the crystal by up to 2.1% and shifts atoms by up to 0.07 Å, which is averaged out in the structure that is given. Before that averaging, 2/3 of Np has 6 S at 2.64 to 2.74 Å and 1/3 has 6 S at 2.67 to 2.74 Å.", "Its Fermi level lies about 0.3 eV below a gap of about 0.4 eV, with 2 holes between them for every 28 atoms. r²SCAN puts the filled 5f levels of neptunium too high and the empty ones too low, which can close a gap."]}, "run_times": {"relaxation_and_ground_state": ["The learned potential PET-OMat, first guess at the structure, which DFT may not use (14 atoms): 12 s on 4 vCPUs (Intel Xeon).", "r²SCAN+rVV10 single point, 2 runs (14 atoms): 1.8 min (98 k-points, light settings) and 7.9 min (3×3×3 k-mesh, spin-polarised) on 4 vCPUs (Intel Xeon).", "r²SCAN+rVV10 single point, 13 runs (spin-polarised): from 47 s (14 atoms, 98 k-points, light settings) to 41 min (28 atoms, 147 k-points) on 16 vCPUs (Intel Xeon), summing to 3.4 h.", "r²SCAN+rVV10 single point, 4 runs (28 atoms, spin-polarised): from 25 min to 43 min (both of those: 147 k-points) on 32 vCPUs (Intel Xeon), summing to 2.2 h.", "r²SCAN+rVV10 relaxation, with its SCF unconverged, 5 runs (spin-polarised): from 8.1 min (14 atoms, 5×5×5 k-mesh, 1 step) to 30 min (28 atoms, 60 k-points) on 16 vCPUs (Intel Xeon), summing to 76 min.", "r²SCAN+rVV10 relaxation (14 atoms, 5×5×5 k-mesh, spin-polarised, 8 steps): 12 min on 16 vCPUs (Intel Xeon).", "r²SCAN+rVV10 relaxation, 4 runs (28 atoms, 60 k-points, spin-polarised): from 48 min (11 steps) to 84 min (12 steps) on 32 vCPUs (Intel Xeon), summing to 4.3 h.", "r²SCAN+rVV10 single point, with its SCF unconverged, 2 runs (28 atoms, spin-polarised): 18 min (64 k-points, light settings) and 28 min (147 k-points) on 16 vCPUs (Intel Xeon).", "r²SCAN+rVV10 single point with band energies, 3 runs (28 atoms, 147 k-points, bands at 121 k-points, spin-polarised): 32 to 47 min each on 16 vCPUs, summing to 1.9 h.", "r²SCAN+rVV10 single point with band energies (28 atoms, 147 k-points, bands at 121 k-points, spin-polarised): 27 min on 32 vCPUs (Intel Xeon).", "r²SCAN+rVV10 single point with density of states (28 atoms, 30 k-points, 240-point k-mesh for the density of states, spin-polarised): 12 min on 16 vCPUs (AMD EPYC).", "r²SCAN+rVV10+SOC single point with density of states (28 atoms, 30 k-points, 240-point k-mesh for the density of states): 82 min on 16 vCPUs (AMD EPYC).", "Together these used 371 vCPU-hours."]}}